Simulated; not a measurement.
{"subject": "A step of wet etching: the Ge–Si bond of Ge(OH)₃–SiH₃, attacked in water by HF with H₃O⁺, with 3 further water molecules", "context": "The cluster is a free molecule that stands for one site of SiGe, with no lattice to hold it. The etchant is met in acidified HF. Clusters and etchants are crossed systematically, so this needn't be a workable etch, and one step's rate isn't a film's etch rate.", "cluster_smiles": "[OH][Ge:1]([OH])([OH])[SiH3:2]", "etchant_smiles": "[FH:3].[OH3+]", "numbered_atoms": "1 is the centre, 2 leaves it, and 3 or an atom like it attacks. Protons on N, O, S and halogens are free to move, so the names are of the starting forms.", "total_charge": 1, "method": {"search": "A learned potential (OrbMol-v2), with a correction for the solvent that we fitted to DFT, searched at random for the complexes, intermediates and saddles, with protons passing directly or by way of the other molecules. It kept only paths on which the named etchant breaks the named bond, though a water may bind the centre too, and which leave the cluster's other bonds whole. So an attack by another of the molecules, on another bond or on a capping group may be faster. Most of that search ran on a quicker network that we taught to copy the potential, which then refined the lowest. All structures are closed shells, so no path by way of radicals, or of the solid's own electrons and holes, was searched.", "structures_and_vibrations": "B3LYP-D4 in PySCF, in a C-PCM continuum of water with SMD's radii (but at least 2 Å for metals), then converged the lowest candidates, followed each saddle downhill to both its ends by relaxations in short steps, and gave the vibrations, by differences of its forces. Its basis is def2-SVP on H to F, and def2-TZVP on heavier atoms without the main groups' f functions, with diffuse functions on N, chalcogens and halogens. Every structure, vibration and energy here is from DFT or beyond. ", "energies": "Final energies are single points by PySCF, in the def2-TZVPD basis with density fitting, in SMD's continuum of water at 25 °C, with SMD18's radii for Br and I and at least 2 Å for each metal. Elements past Kr have def2's scalar-relativistic core potentials, and there is no other relativity, no spin–orbit coupling and no counterpoise correction. The second continuum is C-PCM, with 1.2 times the van der Waals radii (1.32 Å for H, and at least 2.4 Å for metals) and no surface tensions. The values in a vacuum are on the same structures. There most ions with two or more negative charges don't bind their last electrons, which only the basis holds in. CCSD(T) is a composite estimate of its basis limit in a vacuum, with ωB97M-V's solvation energy added: Hartree–Fock in quadruple zeta, MP2's correlation extrapolated from triple and quadruple zeta (both by PySCF), and Psi4's DLPNO-CCSD(T) less its local MP2 in triple zeta, with its normal cut-offs, but for a tight one on pairs and looser ones on triples. The bases are jun-cc-pV(n+d)Z for H, B to F and Al to Cl, cc-pwCVnZ for the d block, and aug-cc-pwCVnZ less its highest diffuse shell for the heavier p block, with core potentials from Cu on. The d block's outer cores and the heavier p block's d shells are correlated, and other cores are frozen. On 14 small reactions of ours, the local approximation was 0.014 eV (0.6% of their mean size) from canonical CCSD(T) on average, and at most 0.04 eV (3%), and bound every complex a little too weakly.", "charges_and_bond_orders": "Charges, Wiberg's bond orders (both in intrinsic atomic orbitals) and frontier levels are ωB97M-V's in SMD. Atoms are numbered by their lines in that point's own structure, and angles are in degrees.", "free_energies": "A free energy adds to each method's energy the zero-point and thermal terms of a rigid rotor and harmonic oscillator, with Grimme's free-rotor entropy for soft modes, at 1 mol/L. Each state is the lowest arrangement that was found for it, with no symmetry number or entropy of conformers, so values are for one bond. Changes of conformer and of hydrogen bonds, the moves of protons away from an intermediate's centre or within the reactants' and products' complexes, and a metal's uptake of water are all taken to be fast.", "barriers_and_rates": "The barrier is the largest rise in free energy along the path, from the separate reactants, their complex, or any intermediate that is reached before that rise's top. B3LYP-D4, with estimated thermal terms, judges which minima off the path are so reached. But where such a minimum seemed deep enough to raise the barrier, and its way in lay within about 30 kJ/mol of that top, ωB97M-V at 25 °C settles it for all methods. Every method's barrier is along the path that is lowest by ωB97M-V, which needn't be its own lowest. Rates are Eyring's, with no tunnelling or recrossing. The continuum is that of pure water at 25 °C at every temperature, which is a rough stand-in for a hot or concentrated bath, and its own entropy is counted in the energy. Bringing molecules together costs a gas's entropy here, so a barrier from the separate reactants probably grows too fast with temperature, by roughly 15 kJ/mol in 100 K, and these rates give no reliable activation energy."}, "known_errors": "These calculations missed their check against measurements, in every method. On 31 measured rates of molecules in water, ωB97M-V's barriers are 13 kJ/mol (17%) off on average, which is over a hundredfold in rate. It orders 49 of 53 clearly different pairs of molecules' rates rightly, but its differences are about as far off as the measured ones are large. Against 19 etch rates of Si, Ge and their compounds, each taken as one site's barrier, it's 27 kJ/mol (30%) off, and orders only 16 of 21 clear pairs rightly, so it doesn't predict selectivities. Its 22 activation energies are 30 kJ/mol (51%) too low on average. No molecule tested an oxidation, fluoride's attack on Si, or any bond of Si or Ge but Si–O, and nothing tested HfO₂, ZrO₂, a low-k film or any III–V compound but AlN. For bonds of Ge, ωB97M-V rightly makes SiGe slower than Si in TMAH, but with a barrier 40 kJ/mol (46%) too high. That of Ge in H₂O₂ is 57 (83%) too high, which wrongly makes it slower than Si there, though it really etches far faster. In our own tests, three new searches in place of the one, with an earlier and less thorough way of following them up, moved 102 barriers by 4 kJ/mol (6%) on average, 13 of them by over 10, and by at most 26. Converging and vibrating the structures again in a triple-zeta basis on every atom moved 21 smaller cases' barriers by 1.2 kJ/mol (1.4%) on average, and by at most 4. The forces leave out the grid's response. Adding it, on a finer grid, moved 34 structures' free energies by 0.3 kJ/mol on average (0.4% of a typical barrier), and by at most 3.", "separate_reactants": {"about": "The zero of every level is the cluster alone at 1 mol/L, and the etchant together with its waters at 1 mol/L, each in the continuum. That leaves out the coming together of HF and H₃O⁺ from a dilute bath, whose free energy is +21 kJ/mol by ωB97M-V at 1 mol/L, from three waters round each.", "cluster": {"centre": "Ge2", "centre's_charge": 1.35, "centre's_neighbours": [{"atoms": "Ge2–Si5", "group": "SiH₃, which leaves", "length_ang": 2.4, "bond_order": 0.9, "charge": 0.41}, {"atoms": "Ge2–O1", "group": "OH", "length_ang": 1.802, "bond_order": 0.75, "charge": -0.89, "hydrogen_bonds_accepted": 0, "angle_from_the_leaving_atom": 115}, {"atoms": "Ge2–O3", "group": "OH", "length_ang": 1.795, "bond_order": 0.76, "charge": -0.88, "hydrogen_bonds_accepted": 0, "angle_from_the_leaving_atom": 117}, {"atoms": "Ge2–O4", "group": "OH", "length_ang": 1.808, "bond_order": 0.73, "charge": -0.89, "hydrogen_bonds_accepted": 0, "angle_from_the_leaving_atom": 114}], "highest_filled_eV": -10.209, "lowest_empty_eV": 0.716}, "etchant_with_its_waters": {"molecules": "HF + H₃O⁺ + 3 H₂O", "highest_filled_eV": -12.274, "imaginary_modes_counted_as_real_per_cm": ["30i"]}}, "mechanism": "associative: the centre takes a new group, and the bond breaks afterwards", "lowest_path_found": [{"point": "the reactants' complex", "molecules": "GeSiH₆O₃ + F⁻ + 2 H₃O⁺ + 2 H₂O", "free_energy_at_25_C_kJ_per_mol": {"ωB97M-V": 15.2, "PBE0-D3(BJ)": 7.5, "r²SCAN-D4": 8.9, "LC-ωPBE-D3(BJ)": 15.7, "ωB97M-V in C-PCM": 10.9}, "energy_without_thermal_terms_by_ωB97M-V_kJ_per_mol": -55.2, "centre": "Ge2", "centre's_charge": 1.34, "centre's_neighbours": [{"atoms": "Ge2–Si5", "group": "SiH₃, which leaves", "length_ang": 2.403, "bond_order": 0.91, "charge": 0.46}, {"atoms": "Ge2–O1", "group": "OH", "length_ang": 1.817, "bond_order": 0.71, "charge": -0.82, "hydrogen_bonds_accepted": 1, "angle_from_the_leaving_atom": 115}, {"atoms": "Ge2–O3", "group": "OH", "length_ang": 1.799, "bond_order": 0.76, "charge": -0.82, "hydrogen_bonds_accepted": 1, "angle_from_the_leaving_atom": 118}, {"atoms": "Ge2–O4", "group": "OH", "length_ang": 1.81, "bond_order": 0.73, "charge": -0.82, "hydrogen_bonds_accepted": 1, "angle_from_the_leaving_atom": 116}]}, {"point": "saddle 1", "what": "Between the two ends of its descents, Ge2–F6 forms, H18 moves from F6 to O7 and H19 moves from O7 to O3.", "unstable_mode_per_cm": "170i", "that_mode_mostly_changes": ["F6–H18", "O7–H18", "Ge2–F6"], "free_energy_at_25_C_kJ_per_mol": {"ωB97M-V": 30.0, "PBE0-D3(BJ)": 37.1, "r²SCAN-D4": 31.4, "LC-ωPBE-D3(BJ)": 37.1, "ωB97M-V in C-PCM": 23.2}, "energy_without_thermal_terms_by_ωB97M-V_kJ_per_mol": -27.1, "centre": "Ge2", "centre's_charge": 1.32, "centre's_neighbours": [{"atoms": "Ge2–Si5", "group": "SiH₃, which leaves", "length_ang": 2.388, "bond_order": 0.91, "charge": 0.47}, {"atoms": "Ge2–O1", "group": "OH", "length_ang": 1.801, "bond_order": 0.75, "charge": -0.83, "hydrogen_bonds_accepted": 1, "angle_from_the_leaving_atom": 124}, {"atoms": "Ge2–O3", "group": "OH", "length_ang": 1.81, "bond_order": 0.74, "charge": -0.83, "hydrogen_bonds_accepted": 1, "angle_from_the_leaving_atom": 123}, {"atoms": "Ge2–O4", "group": "OH₂", "length_ang": 1.935, "bond_order": 0.52, "charge": -0.7, "hydrogen_bonds_accepted": 0, "angle_from_the_leaving_atom": 104}, {"atoms": "Ge2–F6", "group": "F", "length_ang": 2.287, "bond_order": 0.2, "charge": -0.58, "hydrogen_bonds_accepted": 1, "angle_from_the_leaving_atom": 80}], "other_changing_bonds": [{"atoms": "F6–H18", "length_ang": 1.187, "bond_order": 0.36}, {"atoms": "O7–H18", "length_ang": 1.167, "bond_order": 0.46}]}, {"point": "intermediate 1", "what": "an adduct", "molecules": "GeSiH₈O₃F⁺ + 4 H₂O", "free_energy_at_25_C_kJ_per_mol": {"ωB97M-V": 6.7, "PBE0-D3(BJ)": 15.1, "r²SCAN-D4": 9.4, "LC-ωPBE-D3(BJ)": 17.7, "ωB97M-V in C-PCM": 0.3}, "energy_without_thermal_terms_by_ωB97M-V_kJ_per_mol": -65.6, "centre": "Ge2", "centre's_charge": 1.34, "centre's_neighbours": [{"atoms": "Ge2–Si5", "group": "SiH₃, which leaves", "length_ang": 2.394, "bond_order": 0.91, "charge": 0.48}, {"atoms": "Ge2–O1", "group": "OH", "length_ang": 1.805, "bond_order": 0.75, "charge": -0.82, "hydrogen_bonds_accepted": 1, "angle_from_the_leaving_atom": 128}, {"atoms": "Ge2–O3", "group": "OH₂", "length_ang": 2.162, "bond_order": 0.32, "charge": -0.71, "hydrogen_bonds_accepted": 0, "angle_from_the_leaving_atom": 91}, {"atoms": "Ge2–O4", "group": "OH₂", "length_ang": 1.876, "bond_order": 0.59, "charge": -0.69, "hydrogen_bonds_accepted": 0, "angle_from_the_leaving_atom": 121}, {"atoms": "Ge2–F6", "group": "F", "length_ang": 1.847, "bond_order": 0.52, "charge": -0.64, "hydrogen_bonds_accepted": 0, "angle_from_the_leaving_atom": 97}]}, {"point": "saddle 2", "what": "Between the two ends of its descents, Ge2–Si5 breaks, H11 moves from O1 to Si5, H17 moves from O3 to O7 and H18 moves from O7 to O8.", "unstable_mode_per_cm": "114i", "that_mode_mostly_changes": ["Ge2–Si5", "Si5–H11"], "free_energy_at_25_C_kJ_per_mol": {"ωB97M-V": 193.7, "PBE0-D3(BJ)": 188.3, "r²SCAN-D4": 186.0, "LC-ωPBE-D3(BJ)": 207.2, "ωB97M-V in C-PCM": 206.2}, "energy_without_thermal_terms_by_ωB97M-V_kJ_per_mol": 134.3, "centre": "Ge2", "centre's_charge": 1.82, "centre's_neighbours": [{"atoms": "Ge2–Si5", "group": "SiH₃, which leaves", "length_ang": 3.468, "bond_order": 0.12, "charge": -0.23}, {"atoms": "Ge2–O1", "group": "OH", "length_ang": 1.774, "bond_order": 0.77, "charge": -0.81, "hydrogen_bonds_accepted": 1, "angle_from_the_leaving_atom": 68}, {"atoms": "Ge2–O3", "group": "OH", "length_ang": 1.78, "bond_order": 0.75, "charge": -0.8, "hydrogen_bonds_accepted": 1, "angle_from_the_leaving_atom": 74}, {"atoms": "Ge2–O4", "group": "OH", "length_ang": 1.771, "bond_order": 0.78, "charge": -0.82, "hydrogen_bonds_accepted": 1, "angle_from_the_leaving_atom": 169}, {"atoms": "Ge2–F6", "group": "F", "length_ang": 1.76, "bond_order": 0.63, "charge": -0.56, "hydrogen_bonds_accepted": 0, "angle_from_the_leaving_atom": 84}], "other_changing_bonds": [{"atoms": "Si5–H11", "length_ang": 2.322, "bond_order": 0.17}, {"atoms": "O7–H18", "length_ang": 1.095, "bond_order": 0.54}, {"atoms": "O8–H18", "length_ang": 1.362, "bond_order": 0.29}]}, {"point": "the products' complex", "molecules": "GeH₃O₃F + SiH₄ + H₃O⁺ + 3 H₂O", "free_energy_at_25_C_kJ_per_mol": {"ωB97M-V": -2.4, "PBE0-D3(BJ)": 12.1, "r²SCAN-D4": 4.8, "LC-ωPBE-D3(BJ)": 5.7, "ωB97M-V in C-PCM": -0.3}, "energy_without_thermal_terms_by_ωB97M-V_kJ_per_mol": -59.9, "centre": "Ge2", "centre's_charge": 1.87, "centre's_neighbours": [{"atoms": "Ge2–Si5", "group": "SiH₄, which leaves", "length_ang": 4.323, "bond_order": 0, "charge": 0.57}, {"atoms": "Ge2–O1", "group": "OH", "length_ang": 1.773, "bond_order": 0.75, "charge": -0.82, "hydrogen_bonds_accepted": 1}, {"atoms": "Ge2–O3", "group": "OH", "length_ang": 1.754, "bond_order": 0.82, "charge": -0.84, "hydrogen_bonds_accepted": 1}, {"atoms": "Ge2–O4", "group": "OH", "length_ang": 1.757, "bond_order": 0.82, "charge": -0.84, "hydrogen_bonds_accepted": 0}, {"atoms": "Ge2–F6", "group": "F", "length_ang": 1.756, "bond_order": 0.63, "charge": -0.57, "hydrogen_bonds_accepted": 0}]}], "barrier": {"at_25_C_kJ_per_mol": {"ωB97M-V": 195.3, "PBE0-D3(BJ)": 188.3, "r²SCAN-D4": 186.0, "LC-ωPBE-D3(BJ)": 207.2, "ωB97M-V in C-PCM": 211.8}, "range_over_the_methods_kJ_per_mol": 25.8, "that_range_as_percent_of_ωB97M-V's_barrier": 13, "by_ωB97M-V_it_runs": "from intermediate 2, a side well that is reached more easily than that top, to saddle 2", "its_parts_by_ωB97M-V_kJ_per_mol": {"energy_in_a_vacuum": 345.6, "the_continuum": -135.7, "zero_point_energy": -13.1, "thermal_enthalpy": -3.0, "minus_T_times_entropy": 1.4}, "the_same_rise_by_the_structures'_B3LYP-D4_kJ_per_mol": 209.3}, "rates": [{"celsius": 25, "barrier_by_ωB97M-V_kJ_per_mol": 195.3, "log10_of_the_rate_per_second_with_1_mol_per_L_of_etchant_with_its_parts_together": {"ωB97M-V": -21.4, "PBE0-D3(BJ)": -20.2, "r²SCAN-D4": -19.8, "LC-ωPBE-D3(BJ)": -23.5, "ωB97M-V in C-PCM": -24.3}}, {"celsius": 80, "barrier_by_ωB97M-V_kJ_per_mol": 204.2, "log10_of_the_rate_per_second_with_1_mol_per_L_of_etchant_with_its_parts_together": {"ωB97M-V": -17.3, "PBE0-D3(BJ)": -16.5, "r²SCAN-D4": -16.2, "LC-ωPBE-D3(BJ)": -19.3, "ωB97M-V in C-PCM": -19.2}}], "another_path": {"mechanism": "associative: the centre takes a new group, and the bond breaks afterwards", "points": ["the reactants' complex", {"point": "saddle 3", "what": "Between the two ends of its descents, Ge2–F6 forms, H18 moves from F6 to O7, H19 moves from O7 to O10 and H21 moves from O8 to O4.", "unstable_mode_per_cm": "152i", "that_mode_mostly_changes": ["F6–H18", "Ge2–F6", "O7–H18", "O10–H19"], "free_energy_at_25_C_kJ_per_mol": {"ωB97M-V": 35.7, "PBE0-D3(BJ)": 37.3, "r²SCAN-D4": 28.5, "LC-ωPBE-D3(BJ)": 41.4, "ωB97M-V in C-PCM": 35.5}, "energy_without_thermal_terms_by_ωB97M-V_kJ_per_mol": -34.8, "centre": "Ge2", "centre's_charge": 1.31, "centre's_neighbours": [{"atoms": "Ge2–Si5", "group": "SiH₃, which leaves", "length_ang": 2.387, "bond_order": 0.91, "charge": 0.47}, {"atoms": "Ge2–O1", "group": "OH", "length_ang": 1.81, "bond_order": 0.73, "charge": -0.82, "hydrogen_bonds_accepted": 1, "angle_from_the_leaving_atom": 121}, {"atoms": "Ge2–O3", "group": "OH", "length_ang": 1.818, "bond_order": 0.71, "charge": -0.83, "hydrogen_bonds_accepted": 1, "angle_from_the_leaving_atom": 120}, {"atoms": "Ge2–O4", "group": "OH", "length_ang": 1.873, "bond_order": 0.62, "charge": -0.8, "hydrogen_bonds_accepted": 1, "angle_from_the_leaving_atom": 110}, {"atoms": "Ge2–F6", "group": "F", "length_ang": 2.356, "bond_order": 0.17, "charge": -0.61, "hydrogen_bonds_accepted": 1, "angle_from_the_leaving_atom": 77}], "other_changing_bonds": [{"atoms": "O4–H21", "length_ang": 1.409, "bond_order": 0.26}, {"atoms": "F6–H18", "length_ang": 1.204, "bond_order": 0.35}, {"atoms": "O7–H18", "length_ang": 1.152, "bond_order": 0.47}, {"atoms": "O7–H19", "length_ang": 1.03, "bond_order": 0.65}, {"atoms": "O8–H21", "length_ang": 1.074, "bond_order": 0.57}, {"atoms": "O10–H19", "length_ang": 1.544, "bond_order": 0.19}]}, {"point": "intermediate 2", "what": "an adduct", "molecules": "GeSiH₇O₃F + H₃O⁺ + 3 H₂O", "free_energy_at_25_C_kJ_per_mol": {"ωB97M-V": -1.6, "PBE0-D3(BJ)": 6.4, "r²SCAN-D4": 1.9, "LC-ωPBE-D3(BJ)": 6.8, "ωB97M-V in C-PCM": -5.6}, "energy_without_thermal_terms_by_ωB97M-V_kJ_per_mol": -75.6, "centre": "Ge2", "centre's_charge": 1.35, "centre's_neighbours": [{"atoms": "Ge2–Si5", "group": "SiH₃, which leaves", "length_ang": 2.39, "bond_order": 0.91, "charge": 0.45}, {"atoms": "Ge2–O1", "group": "OH", "length_ang": 1.813, "bond_order": 0.72, "charge": -0.83, "hydrogen_bonds_accepted": 1, "angle_from_the_leaving_atom": 123}, {"atoms": "Ge2–O3", "group": "OH", "length_ang": 1.826, "bond_order": 0.69, "charge": -0.81, "hydrogen_bonds_accepted": 1, "angle_from_the_leaving_atom": 122}, {"atoms": "Ge2–O4", "group": "OH₂", "length_ang": 2.201, "bond_order": 0.28, "charge": -0.71, "hydrogen_bonds_accepted": 0, "angle_from_the_leaving_atom": 85}, {"atoms": "Ge2–F6", "group": "F", "length_ang": 1.851, "bond_order": 0.52, "charge": -0.64, "hydrogen_bonds_accepted": 0, "angle_from_the_leaving_atom": 101}]}, {"point": "saddle 4", "what": "Between the two ends of its descents, Ge2–Si5 breaks, H13 moves from O4 to Si5, H18 moves from O1 to O7 and H22 moves from O8 to O4.", "unstable_mode_per_cm": "101i", "that_mode_mostly_changes": ["Ge2–Si5", "Si5–H13"], "free_energy_at_25_C_kJ_per_mol": {"ωB97M-V": 195.2, "PBE0-D3(BJ)": 193.4, "r²SCAN-D4": 190.7, "LC-ωPBE-D3(BJ)": 212.5, "ωB97M-V in C-PCM": 225.7}, "energy_without_thermal_terms_by_ωB97M-V_kJ_per_mol": 120.2, "centre": "Ge2", "centre's_charge": 1.82, "centre's_neighbours": [{"atoms": "Ge2–Si5", "group": "SiH₃, which leaves", "length_ang": 3.501, "bond_order": 0.1, "charge": -0.24}, {"atoms": "Ge2–O1", "group": "OH", "length_ang": 1.78, "bond_order": 0.76, "charge": -0.8, "hydrogen_bonds_accepted": 1, "angle_from_the_leaving_atom": 173}, {"atoms": "Ge2–O3", "group": "OH", "length_ang": 1.771, "bond_order": 0.78, "charge": -0.82, "hydrogen_bonds_accepted": 1, "angle_from_the_leaving_atom": 77}, {"atoms": "Ge2–O4", "group": "OH", "length_ang": 1.778, "bond_order": 0.76, "charge": -0.82, "hydrogen_bonds_accepted": 1, "angle_from_the_leaving_atom": 66}, {"atoms": "Ge2–F6", "group": "F", "length_ang": 1.758, "bond_order": 0.64, "charge": -0.56, "hydrogen_bonds_accepted": 0, "angle_from_the_leaving_atom": 82}], "other_changing_bonds": [{"atoms": "O4–H13", "length_ang": 1.028, "bond_order": 0.65}, {"atoms": "Si5–H13", "length_ang": 2.272, "bond_order": 0.2}, {"atoms": "O8–H22", "length_ang": 1.021, "bond_order": 0.66}]}, "the products' complex"], "barrier_at_25_C_kJ_per_mol": {"ωB97M-V": 196.8, "PBE0-D3(BJ)": 193.4, "r²SCAN-D4": 190.7, "LC-ωPBE-D3(BJ)": 212.5, "ωB97M-V in C-PCM": 231.3}}, "net_reaction": {"about": "That bond's reaction with the neutral reagent, between separate molecules in the continuum with no explicit water, each at 1 mol/L but for water, which is pure. Against eight measured equilibria, ωB97M-V's net reactions are 28 kJ/mol (109%) too favourable for the four in which HF replaces a borate's OH, and 6 (47%) off on average for the rest. Against the NBS tables (Wagman et al., J. Phys. Chem. Ref. Data 11, Suppl. 2, 1982), ωB97M-V in SMD hydrates a lone HF 14 kJ/mol (43%) too weakly, and a water 4 kJ/mol (16%) too strongly, which by itself makes the side with HF too high.", "smiles": "F + [OH][Ge]([OH])([OH])[SiH3] >> [OH][Ge]([OH])([OH])[F] + [SiH4]", "free_energy_at_25_C_kJ_per_mol": {"ωB97M-V": -53.8, "PBE0-D3(BJ)": -39.1, "r²SCAN-D4": -53.0, "LC-ωPBE-D3(BJ)": -48.1, "CCSD(T)": -46.5, "ωB97M-V in C-PCM": -54.9}, "energy_without_thermal_terms_by_ωB97M-V_kJ_per_mol": -44.2}, "other_saddles_or_held_points": {"about": "These are the structures' own B3LYP-D4 energies, with no thermal terms, above the reactants' complex. None is on the paths above.", "list": [{"between": ["the reactants' complex", "an adduct"], "is_a_saddle": true, "energy_kJ_per_mol": 56.4, "changing_bonds_ang": ["Ge–F 2.09", "F–H 1.40", "O–H 1.04", "O–H 1.15", "O–H 1.27"]}, {"between": ["the reactants' complex", "a side reaction's product"], "is_a_saddle": true, "energy_kJ_per_mol": 182.6, "changing_bonds_ang": ["Ge–O 2.10", "Ge–F 2.59"]}, {"between": ["the products' complex", "an intermediate with the bond broken and a new group on the centre"], "is_a_saddle": true, "energy_kJ_per_mol": 204.3, "changing_bonds_ang": ["Si–H 1.94", "O–H 1.47", "O–H 1.15", "O–H 1.47", "O–H 1.05", "O–H 1.05"]}, {"between": ["the products' complex", "a side reaction's product"], "is_a_saddle": true, "energy_kJ_per_mol": 225.3, "changing_bonds_ang": ["Ge–Si 3.45", "O–H 1.03", "Si–H 2.25"]}, {"between": ["the products' complex", "an adduct"], "is_a_saddle": true, "energy_kJ_per_mol": 232.8, "changing_bonds_ang": ["Ge–Si 3.40", "Si–H 1.97", "O–H 1.35", "O–H 1.15", "O–H 1.04", "O–H 1.51", "O–H 1.10"]}]}, "starts_in_the_search": 7335, "series": ["Ge–SiH₃, with OH or SiH₃ on the centre, in which what changes is the number of SiH₃ groups on the centre", "Ge–SiH₃, with H or OH on the centre, in which what changes is the number of OH groups on the centre", "Ge–SiH₃, with OH or F on the centre, in which what changes is the number of F groups on the centre", "M(OH)₃–M′H₃, in which what changes is the elements M and M′", "Ge(OH)₃–SiH₃ with each etchant"], "structures_ang": {"the separate cluster": ["O -1.385 -1.308 1.090", "Ge -0.523 0.125 0.419", "O -1.978 1.059 -0.066", "O 0.119 1.086 1.810", "Si 1.091 -0.348 -1.293", "H -0.780 -2.038 1.298", "H -1.753 1.912 -0.469", "H 1.022 0.824 2.055", "H 0.416 -1.147 -2.342", "H 2.199 -1.111 -0.672", "H 1.572 0.945 -1.831"], "the reactants' complex": ["O 0.163 1.590 -0.828", "Ge 1.371 0.271 -1.146", "O 1.768 -0.300 0.513", "O 0.418 -1.181 -1.656", "Si 3.196 0.878 -2.586", "F -3.267 -0.502 -0.245", "O -2.063 1.469 0.522", "O -1.458 -2.067 -0.066", "O -1.343 0.909 2.924", "O -0.139 -1.399 2.085", "H 0.086 2.240 -1.546", "H 2.369 0.298 0.988", "H 0.200 -1.190 -2.603", "H 4.055 -0.321 -2.702", "H 2.609 1.267 -3.887", "H 3.900 2.005 -1.937", "H -2.292 -1.392 -0.150", "H -1.200 1.505 -0.006", "H -2.611 0.639 0.178", "H -1.808 1.281 1.498", "H -1.021 -1.898 0.832", "H -0.767 -1.764 -0.737", "H -2.090 0.755 3.523", "H -0.926 0.024 2.779", "H 0.213 -2.091 2.667", "H 0.635 -1.026 1.588"], "saddle 1": ["O -0.648 1.281 -0.276", "Ge -0.067 -0.162 0.631", "O -1.513 -1.111 1.163", "O 0.220 -1.208 -0.971", "Si 2.034 -0.257 1.762", "F -0.545 1.168 2.429", "O -2.248 -0.066 3.451", "O 2.222 -0.319 -2.291", "O 1.252 2.193 -2.091", "O -1.898 -1.372 -2.465", "H -0.895 1.987 0.345", "H -1.454 -2.047 0.910", "H -0.590 -1.272 -1.583", "H 2.535 1.132 1.837", "H 2.948 -1.121 0.983", "H 1.766 -0.823 3.102", "H 2.257 -0.601 -3.218", "H -1.420 0.644 3.036", "H -2.255 -0.704 2.684", "H -3.109 0.389 3.456", "H 1.025 -0.907 -1.540", "H 1.970 0.644 -2.308", "H 0.564 1.954 -1.426", "H 1.834 2.822 -1.637", "H -2.250 -0.485 -2.646", "H -1.734 -1.759 -3.340"], "intermediate 1": ["O -0.085 1.887 -0.559", "Ge 0.261 1.092 1.023", "O 1.739 0.057 -0.167", "O -0.665 -0.537 1.126", "Si 1.921 1.675 2.647", "F -1.165 1.916 1.860", "O -2.883 -0.588 -0.084", "O 0.236 -2.744 0.229", "O -1.477 0.231 -2.263", "O 0.681 -1.406 -2.123", "H -0.708 2.621 -0.418", "H 2.275 -0.588 0.326", "H -1.618 -0.524 0.698", "H 2.216 3.106 2.408", "H 1.307 1.461 3.975", "H 3.116 0.829 2.445", "H -0.219 -1.413 0.805", "H -1.810 0.666 -3.063", "H -3.526 0.076 0.209", "H -2.560 -0.280 -0.968", "H 0.456 -2.476 -0.694", "H 1.070 -3.051 0.618", "H 1.392 -0.447 -0.963", "H -0.985 0.922 -1.755", "H -0.130 -0.893 -2.368", "H 1.159 -1.591 -2.945"], "saddle 2": ["O -1.459 -0.125 -1.396", "Ge -1.268 -1.050 0.106", "O -0.851 -0.248 1.639", "O 0.070 -2.160 -0.239", "Si -3.504 1.576 0.472", "F -2.683 -2.057 0.391", "O 1.575 0.276 2.439", "O 3.134 0.564 0.561", "O 0.617 0.567 -2.727", "O 2.167 -0.960 -1.465", "H -2.153 0.568 -1.125", "H -1.501 0.448 1.871", "H 0.303 -2.725 0.518", "H -4.960 1.247 0.732", "H -3.030 1.645 1.925", "H -3.616 3.066 0.219", "H 0.637 0.088 2.103", "H 2.265 0.403 1.598", "H 1.542 1.107 2.946", "H 1.489 -1.533 -1.021", "H 4.022 0.265 0.816", "H 2.858 -0.010 -0.201", "H -0.260 0.338 -2.239", "H 0.515 0.321 -3.665", "H 2.756 -1.550 -1.964", "H 1.335 -0.061 -2.294"], "the products' complex": ["O 2.168 0.427 -0.045", "Ge 1.513 -0.256 -1.545", "O 0.438 -1.603 -1.221", "O 0.908 1.066 -2.533", "Si -1.113 3.012 -0.489", "F 2.865 -1.029 -2.355", "O 1.239 -2.992 1.063", "O -1.291 -0.127 2.211", "O 1.180 -0.679 2.150", "O -1.997 -0.880 -0.341", "H 2.324 1.387 -0.083", "H -0.473 -1.317 -0.926", "H 0.394 0.763 -3.301", "H -1.946 2.037 -1.235", "H -0.431 3.921 -1.442", "H -1.989 3.811 0.404", "H -2.627 -1.619 -0.365", "H 0.558 -3.615 1.362", "H 1.200 -1.656 1.817", "H 0.942 -2.676 0.179", "H -1.481 0.814 2.354", "H -0.110 2.293 0.329", "H 0.175 -0.411 2.200", "H 1.579 -0.154 1.393", "H -1.622 -0.334 1.302", "H -2.402 -0.182 -0.882"], "saddle 3": ["O 0.558 1.308 -0.093", "Ge 1.181 -0.372 0.159", "O -0.218 -1.524 0.313", "O 1.510 -0.587 -1.672", "Si 3.187 -0.779 1.386", "F 0.551 0.152 2.368", "O -1.710 0.730 2.685", "O -0.467 -0.320 -3.145", "O -1.640 1.346 -1.635", "O -2.630 -0.250 0.505", "H 0.417 1.744 0.763", "H -0.242 -2.119 -0.454", "H 2.054 -1.361 -1.888", "H 3.592 0.503 2.005", "H 4.225 -1.254 0.441", "H 2.894 -1.811 2.403", "H -0.970 -1.153 -3.195", "H -0.597 0.464 2.556", "H -2.170 0.418 1.819", "H -1.801 1.697 2.731", "H 0.405 -0.489 -2.542", "H -1.036 0.364 -2.612", "H -1.868 2.211 -2.010", "H -0.848 1.486 -1.049", "H -2.561 0.400 -0.225", "H -1.816 -0.802 0.386"], "intermediate 2": ["O 1.535 0.104 -1.979", "Ge -0.236 0.424 -1.760", "O -1.038 -0.924 -0.826", "O 0.459 1.075 0.224", "Si -1.209 2.600 -1.925", "F -0.699 -0.295 -3.401", "O 2.707 -1.494 -0.105", "O -1.395 1.020 2.178", "O 0.059 -1.127 3.103", "O 0.447 -2.233 0.831", "H 1.701 -0.224 -2.878", "H -1.518 -1.515 -1.431", "H 1.203 0.560 0.578", "H -2.083 2.646 -3.119", "H -0.093 3.567 -2.043", "H -1.983 2.835 -0.686", "H -0.181 -1.749 0.187", "H 2.374 -0.930 -0.850", "H -0.237 1.073 0.936", "H 3.230 -2.199 -0.516", "H -1.476 1.824 2.716", "H -2.297 0.818 1.878", "H -0.529 -0.361 2.896", "H -0.439 -1.684 3.722", "H 0.304 -1.816 1.763", "H 1.396 -1.995 0.506"], "saddle 4": ["O 1.404 1.577 -1.006", "Ge -0.308 1.649 -0.525", "O -1.059 0.614 -1.751", "O -0.450 1.155 1.177", "Si -3.616 1.372 0.587", "F -0.790 3.326 -0.734", "O 2.399 -0.827 -1.127", "O 0.276 -1.336 1.433", "O 0.027 -1.890 -1.118", "O 2.911 -1.339 1.403", "H 1.972 2.198 -0.516", "H -2.030 0.597 -1.641", "H -1.468 1.196 1.306", "H -4.440 2.644 0.628", "H -4.568 0.431 1.301", "H -3.934 0.949 -0.847", "H 3.361 -0.637 1.905", "H 2.096 0.143 -1.112", "H -0.261 -2.722 -1.526", "H 2.723 -1.032 -0.193", "H 1.279 -1.356 1.541", "H -0.003 -0.354 1.420", "H 0.095 -1.671 0.494", "H -0.520 -1.163 -1.496", "H 3.368 -2.166 1.632", "H 1.537 -1.355 -1.235"]}, "run_times": ["search by a learned potential (OrbMol-v2) plus a model of solvation (26 atoms): 790 s on 32 vCPUs (AMD EPYC).", "convergence of saddles, with the descents to their ends, by B3LYP-D4 in C-PCM water, in PySCF, 10 runs (26 atoms): 648 to 2,151 s each on 8 vCPUs (AMD EPYC, Intel Xeon).", "relaxation of the lowest candidates by B3LYP-D4 in C-PCM water, in PySCF, 5 runs (26 atoms): 145 to 603 s each on 8 vCPUs (AMD EPYC).", "vibrations by B3LYP-D4 in C-PCM water, in PySCF, 8 runs (26 atoms): 822 to 1,104 s each on 16 vCPUs (AMD EPYC, Intel Xeon).", "def2-TZVPD single points in PySCF, in four functionals in SMD water, and in ωB97M-V also in C-PCM and a vacuum, 17 runs (2 to 26 atoms): 11 to 1,525 s each on 4 vCPUs (AMD EPYC).", "search by a learned potential (OrbMol-v2) plus a model of solvation, 2 runs (11 to 15 atoms): 84 to 392 s each on 16 vCPUs (AMD EPYC).", "relaxation of the lowest candidates by B3LYP-D4 in C-PCM water, in PySCF, 5 runs (2 to 15 atoms): 12 to 165 s each on 4 vCPUs (AMD EPYC, Intel Xeon).", "vibrations by B3LYP-D4 in C-PCM water, in PySCF, 5 runs (2 to 15 atoms): 7 to 311 s each on 4 vCPUs (AMD EPYC).", "search by a learned potential (OrbMol-v2) plus a model of solvation, 3 runs (2 to 8 atoms): 11 to 182 s each on 4 vCPUs (AMD EPYC)."]}